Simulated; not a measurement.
{"formula": "Y2O2S", "space_group": "P-3m1", "property": "point defect", "of": {"defect": "Cl on O's site"}, "method": {"name": "r²SCAN supercell at one k-point, searched from several starting structures in PBEsol, corrected for its size, and set against HSE06's band edges", "program": "VASP 6.6.1, with our DFT code for the band edges and the permittivity, and pydefect 0.10.1 for the correction"}, "notes": ["Charges from +1 to −1 were calculated, in a supercell of 60 atoms whose images lie 10.1 Å apart. There, at one mean-value k-point, away from Γ, VASP relaxed ten defect structures with PBEsol, and then, with r²SCAN, the best at each charge that the defect held. A relaxation stops, often at its first step in the second functional, once it is predicted to gain under 4 meV more in the first or 8 meV in the second, and that gain is counted. One that runs out of steps may have up to 50 meV left. The size correction (after Kumagai and Oba) uses a static permittivity of 13.1 to 13.6 by axis.", "The remaining notes are on the crystal's structure and ground state.", "The gap in r²SCAN is typically 20 to 30% too narrow, by our tests."], "caution": "Some of these results are doubtful; see the notes after them.", "structure": {"cell": {"a": 3.792, "c": 6.6}, "sites": [["Y", "2d", "1/3", "2/3", 0.2831], ["O", "2d", "1/3", "2/3", 0.6292], ["S", "1a", 0, 0, 0]], "relaxed_in": "r²SCAN", "starting_structure": "a calculated one from the Materials Project"}, "values": {"host_band_gap_eV": 4.14, "stable_charges": null, "transition_levels": [{"charges": "+1/0", "above_valence_band_eV": null, "below_conduction_band_eV": null}, {"charges": "0/-1", "above_valence_band_eV": null, "below_conduction_band_eV": null}], "formation_energy_with_fermi_level_at_valence_band_top_eV": {"+1": -1.17, "0": null, "-1": 6.49}, "formation_energy_with_fermi_level_in_mid_gap_eV": 0.9, "growth_for_these_energies": {"favours_the_defect": "most", "chemical_potentials_from_elements_at_0_K_eV": {"Cl": -3.74, "O": -6.47}, "in_equilibrium_with": ["solid YS from the Materials Project", "solid YOCl from the Materials Project"]}, "unpaired_electrons": {"+1": 0, "0": 1, "-1": 0}}, "ground_state": {"method": "r²SCAN", "program": "our DFT code", "energy_above_hull_meV_per_atom": 0, "magnetic_order": "none"}, "notes_on_the_results": {"notes": ["Aligned by the mean electrostatic potential, HSE06's valence-band top lies 0.45 eV below r²SCAN's, and its conduction-band bottom 0.27 eV above r²SCAN's, whose gap is 3.42 eV with the supercell's settings. Unless it is said below, a deep level stays put while those edges move, so its depth changes by that edge's shift.", "The charges' crossing (+1/−1) lies 3.83 eV above the valence-band top.", "At a charge of +1, it has 4 Y at 2.56 to 2.61 Å and 3 O at 2.82 Å, where O had 4 Y at 2.27 Å and 3 O at 2.78 Å. At a charge of −1, it has 4 Y at 2.55 to 2.63 Å and 3 O at 2.75 to 2.86 Å, where O had 4 Y at 2.27 Å and 3 O at 2.78 Å. At a charge of 0 the defect has the localised electron. It is shared by two Y, which close from 3.59 to 3.44 Å and hold 28% and 13% of its orbital.", "The following capture's numbers are only for information, and aren't settled, since the energy of one of its two charges isn't. At a charge of 0 the defect can capture a hole from the valence-band top, which frees 3.57 eV. The atoms then move, by 2.0 amu^½ Å in mass-weighted distance, and give 0.82 eV to phonons, so the emission peaks at 2.75 eV. Of that relaxation, 0.24 eV is the correction for the cell's size, mostly for the ions' polarisation beyond it. The motion and its forces are only those within the cell. By the forces that set off that motion, the phonons' mean energy is 53 meV, and so the Huang–Rhys factor is 15. That makes the band 0.49 eV wide at half its height in the cold, and 0.56 eV at 300 K. The two states' parabolas cross 2.3 eV up, which is the classical barrier to capture without light. Any error in HSE06's gap passes into these energies.", "At a charge of 0 the electron is loosely trapped. In our tests such ones came out up to 1.1 eV deeper than in HSE06, so that charge's energy and levels aren't settled.", "These numbers aren't settled, and are only for information. The charges that came out stable are +1, 0 and −1. With the Fermi level at the valence-band top, the formation energy came out at 2.40 eV at a charge of 0. A localised carrier's energy is from an orbital of the distorted cell without it, and moves with its band edge from r²SCAN to HSE06. Counted from the valence-band top, the runs put the level (+1/0) at 3.57 eV and the level (0/−1) at 4.10 eV.", "Cl₂ and O₂ are taken as no richer than at 1000 K and 1 bar, and all else is at 0 K. With the Fermi level less than 1.17 eV above the valence-band top its energy is below zero, so it would form until it had pushed the Fermi level back. The supercell's shape and volume were held, and the strain around this Cl reaches its images, so the formation energies may be too high or too low.", "Only the nearest neighbours are listed, so longer bonds may be left out. HSE06 often makes so wide a gap too narrow, by a few tenths of an eV or, in the widest, by over 2 eV, so levels may lie further from one edge or both than is given, and one just inside the true gap may be missed. The edges' error also passes into the formation energies of charged states, and of those with a shallow or localised carrier."], "on_the_method": {"known_error": "Twenty donors' levels were 0.15 eV from measured ones on average, but the seven deeper than 0.1 eV were 0.4 off and the worst 1.4; formation energies were 0.5 eV off for Schottky and Frenkel pairs, nearly all in halides, and a like calculation of neutral oxygen vacancies was 0.8 eV off."}}, "run_times": {"this_property": ["Our DFT code, r²SCAN single point (5 atoms, 144 k-points): 5 s on 4 vCPUs (Intel Xeon).", "Our DFT code, HSE06 single point with band energies (5 atoms, 75 k-points, bands at 3 k-points): 10 s on 16 vCPUs (AMD EPYC).", "Our DFT code, r²SCAN single point with band energies (5 atoms, 288 k-points, bands at 4 k-points): 6 s on 4 vCPUs (AMD EPYC).", "Our DFT code, r²SCAN DFPT Γ-point phonons, permittivity and Born charges with their ground state (5 atoms, 144 k-points, further k-points of its own for the field's response): 19 s on 4 vCPUs (AMD EPYC).", "pydefect, finite-size charge corrections, 14 runs: 2 to 3 s each on 4 vCPUs (Intel Xeon), summing to 31 s.", "Its runs, timed or not, include those on the perfect crystal, and any on an element, but not those behind its hull of competing phases."]}}